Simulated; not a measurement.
{"series": "A radical breaks one of a surface atom's bonds (the etchant: X; the surface: Si(111), with one X on each top Si atom; the site: 1; the bond: to *Si (a back bond); the atom's end groups: X₂; the atom's bonds to the solid: 2; the atom that the radical attacks: the reacting one; the earlier steps: 1 × X₂)", "what_changes": "the halogen X", "about": "These values are gathered from the members' own records, and the series may have further members that aren't given here. A pair of members is compared in the methods that have both. The methods disagree on it if two put it in opposite orders, each by more than any stated margin, and it's otherwise too close to tell if one is within that margin. Signs are counted likewise. A percentage is null where the mean size is within the margin. Agreement between methods doesn't show that they're right.", "quantities": [{"quantity": "the largest rise on the whole way from the reactants to the products, any desorption included, in eV", "methods_and_checks": ["Plane-wave PAW DFT on slabs in the DFT code, with no zero-point terms. A learned potential proposed the structures, r²SCAN+rVV10 converged them, and any other method is a single point on those. For five abstractions of H from silanes and germane by H or Br atoms in the gas, whose measured activation energies are 0.03 to 0.22 eV, r²SCAN+rVV10 and HSE06-D3(BJ) gave no barrier, and CCSD(T) on r²SCAN+rVV10's paths was 67% too low, so all missed our mark. The highest step of one atom's removal didn't predict the measured activation energies of eight whole etches of Si and SiO₂, and missed our mark. Three of those, all by halogens or their atoms, had a stage for which no path to a stable product was found, and the other five were off by 0.8 eV on average (about 80%). RPBE has no dispersion term, so can put a state that dispersion binds, as it does a large adsorbed molecule, far too high. The methods' agreement is therefore also counted without it. A value “on a cluster” is a hybrid's on the slab, corrected to the named method on a cluster that is cut from it, and so isn't independent of that hybrid's."], "members": [{"member": "F", "note": "No saddle was found. Its own record lists a doubt. In the surface before the step F74 lies 1.7 Å under Si46, where it may not get directly from the gas. Its path was found by leading the etchant in along one line, and a free one may react elsewhere first.", "r²SCAN+rVV10": 0.0}, {"member": "Cl", "note": "Its own record lists a doubt. A search for the etchant's first reaction there has a record of its own. One of its states has partly filled levels, and so no true spin state. In the surface before the step Cl74 lies 2.2 Å under Si46, where it may not get directly from the gas. Its layer is crowded, and the value includes that strain or its relief. In its product one of the surface's halogens bridges two atoms. Its path was found by leading the etchant in along one line, and a free one may react elsewhere first.", "r²SCAN+rVV10": 0.28, "CCSD(T) on a cluster": 0.68, "HSE06-D3(BJ)": 0.46, "rev-vdW-DF2": 0.17, "RPBE": 0.55, "ωB97M-V on a cluster": 0.57}]}, {"quantity": "the reaction energy, in eV", "methods_and_checks": ["Plane-wave PAW DFT on slabs in the DFT code, with no zero-point terms. A learned potential proposed the structures, r²SCAN+rVV10 converged them, and any other method is a single point on those. For five abstractions of H from silanes and germane by H or Br atoms in the gas, whose measured activation energies are 0.03 to 0.22 eV, r²SCAN+rVV10 and HSE06-D3(BJ) gave no barrier, and CCSD(T) on r²SCAN+rVV10's paths was 67% too low, so all missed our mark. The highest step of one atom's removal didn't predict the measured activation energies of eight whole etches of Si and SiO₂, and missed our mark. Three of those, all by halogens or their atoms, had a stage for which no path to a stable product was found, and the other five were off by 0.8 eV on average (about 80%). RPBE has no dispersion term, so can put a state that dispersion binds, as it does a large adsorbed molecule, far too high. The methods' agreement is therefore also counted without it. A value “on a cluster” is a hybrid's on the slab, corrected to the named method on a cluster that is cut from it, and so isn't independent of that hybrid's."], "members": [{"member": "F", "note": "Its own record lists a doubt. In the surface before the step F74 lies 1.7 Å under Si46, where it may not get directly from the gas.", "r²SCAN+rVV10": -4.35, "CCSD(T) on a cluster": -4.21, "HSE06-D3(BJ)": -4.09, "rev-vdW-DF2": -4.36, "RPBE": -3.97, "ωB97M-V on a cluster": -4.19}, {"member": "Cl", "note": "Its own record lists a doubt. A search for the etchant's first reaction there has a record of its own. One of its states has partly filled levels, and so no true spin state. In the surface before the step Cl74 lies 2.2 Å under Si46, where it may not get directly from the gas. Its layer is crowded, and the value includes that strain or its relief. In its product one of the surface's halogens bridges two atoms.", "r²SCAN+rVV10": -2.57, "HSE06-D3(BJ)": -2.21, "rev-vdW-DF2": -2.58, "RPBE": -2.24}], "agreement": {"margin": 0.03, "all methods but CCSD(T) on a cluster and RPBE and ωB97M-V on a cluster": {"on_each_member's_sign": {"agree": 2, "disagree": 0}, "on_each_pair's_order": {"agree": 1, "disagree": 0}}, "all methods": {"on_each_member's_sign": {"agree": 2, "disagree": 0}, "on_each_pair's_order": {"agree": 1, "disagree": 0}}, "HSE06-D3(BJ) against r²SCAN+rVV10": {"on_each_member's_sign": {"agree": 2, "disagree": 0}, "on_each_pair's_order": {"agree": 1, "disagree": 0}, "mean_difference": 0.31, "mean_absolute_difference_as_percent_of_the_mean_size": 9.0, "mean_absolute_difference_in_changes_between_members_as_percent_of_their_mean_size": 5.6}, "rev-vdW-DF2 against r²SCAN+rVV10": {"on_each_member's_sign": {"agree": 2, "disagree": 0}, "on_each_pair's_order": {"agree": 1, "disagree": 0}, "mean_difference": -0.01, "mean_absolute_difference_as_percent_of_the_mean_size": 0.3, "mean_absolute_difference_in_changes_between_members_as_percent_of_their_mean_size": 0.0}, "RPBE against r²SCAN+rVV10": {"on_each_member's_sign": {"agree": 2, "disagree": 0}, "on_each_pair's_order": {"agree": 1, "disagree": 0}, "mean_difference": 0.355, "mean_absolute_difference_as_percent_of_the_mean_size": 10.3, "mean_absolute_difference_in_changes_between_members_as_percent_of_their_mean_size": 2.8}}}]}